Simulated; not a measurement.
{"formula": "C4H6FN3Zn", "space_group": "I-42d", "property": "refractive index and optical absorption", "method": {"name": "r²SCAN+rVV10 by independent particles, moved to HSE06's gap, without excitons, local fields, phonons or spin–orbit coupling", "program": "dft", "known_error": "In our tests on 54 crystals with direct gaps over 1.2 eV, it missed the refractive index measured below the gap by 3% on average, while Abbe numbers were about a quarter too high, and absorption near the edge was often only half the measured."}, "notes": ["The onsets rest on HSE06's gap, which is too narrow in such halides, and leave out excitons, which lower a real edge and so take back part of that error. In our tests on five, that gap lay from 1.5 eV under the measured edge of absorption to 0.3 above it.", "The remaining notes are on the crystal's structure and ground state.", "The gap in r²SCAN+rVV10 is typically 20 to 30% too narrow, by our tests."], "values": {"refractive_index_at_long_wavelengths": 1.64, "electronic_permittivity": 2.69, "refractive_index_at_589_nm": 1.66, "refractive_index_at_589_nm_by_polarisation": {"across c": 1.65, "along c": 1.67}, "birefringence_at_long_wavelengths": 0.017, "birefringence_at_589_nm": 0.017, "abbe_number": 47, "onset_of_direct_absorption_at_1_per_μm_eV": 6.39, "onset_above_band_gap_eV": 0.09, "onset_of_direct_absorption_at_10_per_μm_eV": 6.53, "direct_absorption_at_589_nm_per_μm": 0, "efficiency_of_an_ideal_solar_cell_0.5_μm_thick_by_direct_absorption_percent": 0.0}, "structure": {"cell": {"a": 13.33, "c": 6.452}, "sites": [["Zn", "8d", 0.1924, 0.25, 0.125], ["C", "16e", 0.0103, 0.1543, 0.7933], ["C", "16e", 0.0215, 0.7113, 0.2704], ["N", "8d", 0.0411, 0.25, 0.125], ["N", "16e", 0.1165, 0.7259, 0.2186], ["H", "16e", 0.0265, 0.0764, 0.8344], ["H", "16e", 0.0493, 0.6559, 0.5722], ["H", "16e", 0.0789, 0.1849, 0.7275], ["F", "8d", 0.6849, 0.25, 0.125]], "relaxed_in": "r²SCAN+rVV10", "starting_structure": "a measured one from the Crystallography Open Database"}, "ground_state": {"method": "r²SCAN+rVV10", "program": "dft", "energy_above_hull_meV_per_atom": 109, "magnetic_order": "none"}, "notes_on_the_results": {"notes": ["Every transition is moved up by 1.12 eV, which makes the least direct gap 6.30 eV, as in HSE06. That is also its band gap.", "The transition across r²SCAN+rVV10's least direct gap, at Γ, is weak: its Kane energy 2|p|²/m is 0.10 eV, as a mean over polarisations (0.15 across c and 0.00 along c). That is summed over the 2 transitions within about 0.03 eV of the lowest. The first transition at that point whose mean Kane energy is 1 eV or more lies 0.18 eV higher.", "Some polarisation reaches 1 per μm at 6.36 eV, and at 6.48 eV all of them do, a spread of 0.12 eV. By axis, it is first reached at 6.36 eV across c and 6.48 eV along c.", "Up to 13 eV, the mean ε₂, smoothed, has peaks of 3.4 at 7.0 eV and 2.6 at 8.1 eV."]}, "run_times": {"this_property": ["HSE06 single point with band energies (60 atoms, 3×3×3 k-mesh, bands at 5 k-points): 1.7 min on 16 vCPUs (AMD EPYC).", "r²SCAN+rVV10 single point with independent-particle optics, 2 runs (60 atoms, 45 k-points): 46 s (1 k-point for the optics, 96 empty bands) and 4.9 min (142 empty bands) on 16 vCPUs (AMD EPYC).", "Together these used 2.0 vCPU-hours."]}}